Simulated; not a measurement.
{"formula": "Cs2SrPbCl6", "space_group": "Fm-3m", "property": "effective masses", "method": {"name": "r²SCAN+rVV10 without spin–orbit coupling or phonons, as the bare bands' conductivity masses, averaged over each edge's carriers at 300 K", "program": "The DFT code and BoltzTraP2 26.3.1", "known_error": "Without spin–orbit coupling, masses in compounds of Tl, Pb, Bi, Po or At can be far off, and in our tests on two lead chalcogenides were about four times the measured ones or more."}, "notes": ["The distance to the next band is the least at one k-point, among the states within 0.1 eV of the edge.", "Spin–orbit coupling on its heavy atoms can change the masses markedly.", "The remaining notes are on the crystal's structure and ground state.", "Without spin–orbit coupling, the gap in r²SCAN+rVV10 of a halide of Tl or Pb is typically about 10% too narrow.", "With spin–orbit coupling a gap in r²SCAN+rVV10 is usually too narrow, so it needn't be nearer the real one than the gap without."], "structure": {"cell": {"a": 11.267}, "sites": [["Cs", "8c", 0.25, 0.25, 0.25], ["Sr", "4a", 0, 0, 0], ["Pb", "4b", 0.5, 0.5, 0.5], ["Cl", "24e", 0.2494, 0, 0]], "relaxed_in": "r²SCAN+rVV10", "starting_structure": "a calculated one from the Alexandria database"}, "values": {"electron_mass_mₑ": 0.77, "electron_density_of_states_mass_mₑ": 2.0, "effective_density_of_conduction_states_at_300_K_per_cm3": 6.9e+19, "conduction_bottom_at": "L", "distance_to_the_next_conduction_band_eV": 0.31, "hole_mass_mₑ": 1.0, "hole_density_of_states_mass_mₑ": 2.4, "effective_density_of_valence_states_at_300_K_per_cm3": 9.3e+19, "valence_top_at": "L", "distance_to_the_next_valence_band_eV": 1.01}, "ground_state": {"method": "r²SCAN+rVV10", "program": "dft", "energy_above_hull_meV_per_atom": 39, "magnetic_order": "none"}, "run_times": {"this_property": ["r²SCAN+rVV10 single point with band energies (10 atoms, 3×3×3 k-mesh, bands at 16 k-points): 20 s on 4 vCPUs (Intel Xeon).", "r²SCAN+rVV10 single point with band energies, 4 runs (10 atoms, 3×3×3 k-mesh): from 6 s (bands at 82 k-points) to 15 s (bands at 320 k-points) on 16 vCPUs (Intel Xeon), summing to 39 s.", "BoltzTraP2, band interpolation and Boltzmann transport (10 atoms, 5 bands, 224 irreducible k-points): 4 s on 4 vCPUs (AMD EPYC).", "Together these used 12 vCPU-minutes."]}}